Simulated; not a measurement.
{"formula": "Y4Sn2N", "space_group": "I4/mmm", "property": "Mössbauer parameters", "of": {"nucleus": "119Sn"}, "method": {"name": "r²SCAN", "program": "dft", "known_error": "In our tests its isomer shifts missed 27 measured ones by 0.12 mm/s on average, and its splittings were typically a quarter off, and too large for tin(II)."}, "notes": ["The parameters are for atoms at rest. Velocities are for the γ ray of 23.87 keV. The splitting has the sign of eQVzz, for the excited level's tabulated quadrupole moment Q of −132 mb (Stone, IAEA, INDC(NDS)-0833, 2021).", "The hyperfine field rests on the calculated magnetic order, leaves out its orbital and dipolar parts, and isn't given as a value. At Sb in Pd₂MnSb it was 15% too large (Phys. Rev. C 13, OSTI 7362589).", "The isomer shift is against CaSnO₃ or SnO₂, from the density at the nucleus by a straight line that is fitted to the measured shifts of 27 sites. How well it ranks similar crystals hasn't been tested.", "Spin–orbit coupling is left out, which can move the gradients at and beside Sn. In our tests it moved some heavy elements' by next to nothing, and Bi's in Bi₂Se₃ by over half.", "The gradients are those of the magnetic state, whose order, uneven filling of the orbitals or slight distortion can give a site a gradient or an asymmetry that the structure's symmetry forbids."], "caution": "The crystal's structure or ground state is in some doubt; see the notes after the results.", "structure": {"cell": {"a": 4.681, "c": 16.052}, "sites": [["Y", "4c", 0, 0.5, 0], ["Y", "4e", 0, 0, 0.1617], ["Sn", "4e", 0, 0, 0.3582], ["N", "2a", 0, 0, 0]], "relaxed_in": "r²SCAN", "starting_structure": "a calculated one from the Alexandria database"}, "values": {"sites": {"Sn": {"isomer_shift_mm_per_s": 1.73, "quadrupole_splitting_mm_per_s": 0.41, "Vzz_1e21_V_per_m2": -5.0, "asymmetry": 0, "Vzz_axis": "along c (towards a neighbouring Y)", "contact_hyperfine_field_T": null}}}, "ground_state": {"method": "r²SCAN", "program": "dft", "energy_above_hull_meV_per_atom": 40, "magnetic_order": "ferromagnetic", "kind_of_order_is_decided_in_this_method": false}, "notes_on_the_results": {"notes": ["At Sn the calculation gives a contact hyperfine field of −5.6 T, counted as positive along the crystal's net spin moment.", "By Löwdin's projections, Sn's valence shell holds 1.37 s and 3.40 p electrons, of which the p orbital along the axis of Vzz holds 1.17 electrons, and the two across it 1.11 each on average. These counts move charge from anions to cations, so they compare only between sites with like neighbours, and to about 0.03 electron. In our tests an imbalance of under 0.2 electron followed the gradient poorly. In a few test crystals an s electron was worth about +3.6 mm/s of shift, and a p electron −0.4.", "The remaining notes are on the crystal's structure and ground state.", "The magnetic order is undecided, since the lowest states are too close to rank with confidence. DFT often gives a metal weak moments that the real one lacks, so this one's may not be real."]}, "run_times": {"this_property": ["r²SCAN single point with electric field gradients, 2 runs (7 atoms, spin-polarised): 23 s (1,125 k-points) and 36 s (2,352 k-points) on 16 vCPUs (AMD EPYC).", "r²SCAN single point (7 atoms, 512 k-points, spin-polarised): 55 s on 4 vCPUs (AMD EPYC).", "Together these used 19 vCPU-minutes."]}}